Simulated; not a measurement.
{"formula": "C12H20N2O6", "space_group": "P-1", "property": "band gap", "method": {"name": "HSE06, without phonons or spin–orbit coupling, but for the values that name the coupling", "program": "dft", "known_error": "In our tests on crystals of molecules or rare-gas atoms, HSE06's gap was 2 to 4.6 eV narrower than our G₀W₀'s and 3.8 narrower than one measured band gap, though 0.3 above one edge of absorption."}, "notes": ["HSE06's band edges were sought on its k-mesh, at points where the ground state's bands lie at or near their edges, and where its own levels pointed to a narrower gap. So a place that symmetry doesn't fix is usually taken from those bands, and is only rough.", "Coordinates of k are in the reciprocal axes of the conventional cell."], "values": {"band_gap_eV": 6.15, "gap_type": "indirect", "valence_top_at": "near k = (−0.2, 0.26, 0.44)", "conduction_bottom_at": "near k = (0.32, 0.07, 0.23)", "least_direct_gap_eV": 6.23, "least_direct_gap_at": "zone-boundary point k = (0.5, 0, 0.5)", "band_gap_with_spin_orbit_eV": 6.15}, "structure": {"cell": {"a": 5.677, "b": 6.339, "c": 9.747, "alpha": 77.91, "beta": 79.32, "gamma": 70.65}, "sites": [["C", "2i", 0.0186, 0.3382, 0.2438], ["C", "2i", 0.0377, 0.8243, 0.8333], ["C", "2i", 0.1545, 0.1554, 0.0318], ["C", "2i", 0.2276, 0.411, 0.1483], ["C", "2i", 0.4168, 0.924, 0.5129], ["C", "2i", 0.4197, 0.8283, 0.3835], ["H", "2i", 0.0193, 0.9899, 0.7689], ["H", "2i", 0.067, 0.196, 0.9352], ["H", "2i", 0.0772, 0.2627, 0.3483], ["H", "2i", 0.1413, 0.5107, 0.7406], ["H", "2i", 0.2296, 0.7587, 0.8598], ["H", "2i", 0.222, 0.0154, 0.5485], ["H", "2i", 0.2885, -0.0143, 0.0345], ["H", "2i", 0.2833, 0.6382, 0.3152], ["H", "2i", 0.421, 0.3501, 0.9534], ["H", "2i", 0.473, 0.7822, 0.5984], ["O", "2i", 0.2696, 0.6988, 0.4057], ["O", "2i", 0.3308, 0.5444, 0.1721], ["O", "2i", 0.4563, 0.134, 0.7297], ["N", "2i", 0.2853, 0.3172, 0.0323]], "relaxed_in": "r²SCAN+rVV10", "starting_structure": "a measured one from the Crystallography Open Database"}, "ground_state": {"method": "r²SCAN+rVV10", "program": "dft", "energy_above_hull_meV_per_atom": 111, "band_gap_eV": 5.03, "magnetic_order": "none"}, "notes_on_the_results": {"notes": ["Spin–orbit coupling doesn't change the gap in r²SCAN on this structure, and so is taken not to change HSE06's.", "The remaining notes are on the crystal's structure and ground state.", "Its volume ends 7% smaller than in the measured structure from which it began. The calculation leaves out thermal and zero-point expansion."]}, "run_times": {"this_property": ["HSE06 single point with band energies (40 atoms, 18 k-points, bands at 8 k-points): 17 s on 16 vCPUs (AMD EPYC).", "r²SCAN single point, 2 runs (40 atoms): 5 s (32 k-points) and 14 s (126 k-points) on 16 vCPUs (AMD EPYC).", "r²SCAN single point with band energies, 3 runs (40 atoms, 32 k-points): from 10 s (bands at 52 k-points) to 18 s (bands at 130 k-points) on 16 vCPUs (AMD EPYC), summing to 39 s.", "r²SCAN+SOC single point with band energies (40 atoms, 32 k-points, with a search for the band edges over many further k-points): 15 s on 16 vCPUs (AMD EPYC).", "Together these used 24 vCPU-minutes.", "Of these, the runs added for a study of the band edges with spin–orbit coupling (methods run: r²SCAN, r²SCAN+SOC) used 19 vCPU-minutes.", "A calculation may also rest on runs that weren't added for it."]}}